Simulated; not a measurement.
{"formula": "Ba2ZnGe2", "space_group": "C2/m", "property": "optical response and colour of a metal", "method": {"name": "r²SCAN", "program": "dft", "known_error": "In our tests on 21 metals, its reflectance near 633 nm missed the measured one by 4 percentage points in the median, but by 19 to 28 in copper, TiN and AuAl₂, and in an earlier test by 38 in VN."}, "notes": ["The spectrum is that of independent particles, without local fields or spin–orbit coupling. The free electrons' damping isn't calculated, but taken as 0.1 eV. The transitions between bands are smeared by 0.1 eV, and their lifetimes, which would smooth peaks and dips, are left out.", "A reflectance is a flat surface's at normal incidence, and the colour is that of its mirror reflection in daylight. They and ε are means over polarisations. The film is free-standing and has that mean ε, and the sunlight is AM1.5G. The sphere is far smaller than the wavelength, and a value for a range is a mean over photon energy.", "The lowest plasmon is taken as the first energy at which ε₁ rises through zero with an ε₂ under 2, or under 5 if that zero is sharp. The strongest peak of energy loss can lie far higher. Over 8 eV ε₁ often grazes zero, so the plasmon can be many eV wide, and another zero could have counted. Its energy hasn't been tested against measurement."], "structure": {"cell": {"a": 12.279, "b": 4.629, "c": 11.536, "beta": 115.11}, "sites": [["Ba", "4i", 0.1092, 0, 0.4105], ["Ba", "4i", 0.2854, 0, 0.8485], ["Zn", "4i", 0.4474, 0, 0.1858], ["Ge", "4i", 0.0379, 0, 0.9136], ["Ge", "4i", 0.4019, 0, 0.3871]], "relaxed_in": "r²SCAN", "starting_structure": "a calculated one from the Alexandria database"}, "values": {"unscreened_plasma_energy_of_free_electrons_eV": 1.56, "least_unscreened_plasma_energy_over_polarisations_eV": 1.02, "polarisation_of_plasmon_and_onset": "in the direction in which the crystal conducts best", "lowest_plasmon_eV": 10.36, "interband_onset_eV": null, "reflectance_percent": {"450 nm": 45, "550 nm": 42, "633 nm": 43, "650 nm": 42}, "permittivity_at_633_nm": {"ε1": 7.7, "ε2": 14}, "interband_ε2": {"0.5 eV": 17, "0.75 eV": 20, "1 eV": 15, "1.25 eV": 14, "1.5 eV": 13, "2 eV": 14, "3 eV": 12, "5 eV": 6.5}, "colour_CIELAB": {"L*": 71, "a*": 1, "b*": -3, "C*": 3}, "sunlight_absorbed_by_an_opaque_piece_percent": 57, "daylight_through_a_10_nm_film_percent": 31, "width_of_hyperbolic_range_eV": 0.0, "absorption_of_a_small_sphere_in_water_um2_per_um3": {"400 to 700 nm": 14, "700 to 1350 nm": 5.8}, "mean_interband_ε2_from_800_to_2500_nm": 16}, "ground_state": {"method": "r²SCAN", "program": "dft", "energy_above_hull_meV_per_atom": 75, "magnetic_order": "none"}, "notes_on_the_results": {"notes": ["The free electrons' plasma energy is 1.56 eV (1.9 along b, 1.6 at 8° from c and 1.0 nearly perpendicular to the bc plane). The plasmon is given for light polarised in the direction in which the crystal conducts best. That polarisation's ε₁ first rises through zero at 0.53 eV, but with an ε₂ of 16 that is too damped to count as a plasmon. The lowest zero that is sharp, or has little loss, is the plasmon at 10.36 eV.", "For light polarised in the direction in which the crystal conducts best, the ε₂ of the transitions between bands is already over 1 at 0.3 eV, the lowest energy that is looked at, so no onset is given. A clear window, in which it stays under 1 just above the plasmon, is looked for only where the plasmon lies under 5 eV.", "At 633 nm, by axis, ε is 5.5 + 17i at 29° from c, 7.9 + 16i along b and 9.6 + 10i at 54° from a. Depending on the polarisation, the reflectance runs from 35 to 48%, a contrast of 13 points.", "The absorption of a small sphere of it in water has no strong, clear peak between 0.5 and 5 eV, but rises to 77 μm² per μm³ by 5 eV. The sphere's plasmon needs ε₁ near −3.5 and a small ε₂.", "From 2.78 eV to 4.72 eV, ε₁ is negative for one polarisation and positive for another, and that is the widest of several such stretches. But to count as hyperbolic it has to be larger in size than ε₂ in both, and no such range is 0.05 eV wide. Within that stretch it comes nearest at 3.67 eV, where ε is −3.5 + 10i along b and 3.4 + 9.7i nearly perpendicular to the bc plane."]}, "run_times": {"this_property": ["r²SCAN single point with independent-particle optics (10 atoms, 240 k-points, 162 bands, k·p interpolation between the k-points): 34 s on 16 vCPUs (AMD EPYC)."]}}